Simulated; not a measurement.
{"series": "the O vacancy in a stack of amorphous Al₂O₃ on ZnO(11-20), by its depth at interface 2, ZnO(11-20) over amorphous Al₂O₃", "what_changes": "its depth, and with it the local bonds and strain, and the potential of any built-in field, which in a glass is an accident of this small cell", "about": "These values are gathered from the members' own records, and the series may have further members that aren't given here. A pair of members is compared in the methods that have both. The methods disagree on it if two put it in opposite orders, each by more than any stated margin, and it's otherwise too close to tell if one is within that margin. Signs are counted likewise. A percentage is null where the mean size is within the margin. Agreement between methods doesn't show that they're right.", "quantities": [{"quantity": "the level +2/+1, in eV over the valence edge of ZnO", "methods_and_checks": ["Plane-wave PAW DFT, with waves that fade out about a cutoff of 510 eV and end at 561, the one k-point (¼, ¼, ¼) and 0.01 eV of Gaussian smearing. The meta-GGA r²SCAN and the screened hybrid HSE06 each relaxed all the atoms, at a fixed lattice. Each cell is a periodic stack of 200 to 350 atoms or so, and a charge's images are corrected for in a model of layered dielectrics. Each charge has the lowest form that a search found near that site with the charge kept at the defect. Where a level lies outside the stack's gap, one of its charges is only metastable, and may lie several eV over a form that gives its carrier to the bands. A layer's band edges are calculated apart, in the same functional on a k-mesh, and lined up by the potential at its inner atoms. They are the bulk material's, and lack a thin layer's confinement, though a monolayer's are those of the lone sheet. A crystal's have r²SCAN's shift from spin–orbit coupling, which nothing else has, and a glass's lie in the tails of its bands. Against 10 measured levels of dangling bonds at Si and SiC under SiO₂, HSE06 was 0.58 eV off on average (28% of the gap). That failed our check, as it did no better between like cases than predicting no change. On Si its +1/0 levels were on average 0.31 eV too low (28%), and its 0/−1 levels 0.13 eV too high (12%). On SiC those of a C adatom over a second-layer C, which may not be the measured centre, were 2.01 eV too high (62%). Against 46 measured levels of main-group defects in bulk crystals, placed in the middle of such stacks' channels, HSE06 gave a value for 43, and was 0.13 eV off on average (7% of the gap). That missed our marks, but beat predicting no change between like cases. Against 24 measured levels of transition metals placed likewise, HSE06 was 0.18 eV off on average (13% of the gap). That passed our check. Against 9 measured levels in insulators, which are less surely assigned, HSE06 gave a value for 7, and was 0.54 eV off on average (8% of the insulator's calculated gap), mostly too low. That missed our marks, but beat predicting no change between like cases. Against 36 measured valence offsets at insulators, HSE06 was 0.73 eV off on average (36% of their size), mostly too low. That missed our marks, but beat predicting no change between like cases. HSE06's isotropic hyperfine couplings were a median of 22% from 9 measured ones. That missed our marks, but beat predicting no change between like cases. On amorphous Al₂O₃ on ZnO(11-20): The disorder of so small a cell leaves a built-in field of about 0.7 V/nm in the film, in HSE06, which shifts its levels with depth. No vacancy was annealed. An ionic glass can close up around an ionised one, so charge +2 may reach lower forms, which would raise its levels. In two bulk cells of amorphous IGZO, anneals gained 0.5 to 0.9 eV, though much of that may have been the glass's own ageing."], "members": [{"member": "5.3 Å into the amorphous Al₂O₃ from interface 2, ZnO(11-20) over amorphous Al₂O₃ (at O230, which was bonded to three Al)", "note": "In HSE06 these two charges are never the lowest together. In r²SCAN charge +2 lies 0.41 eV lower, by its relaxation alone, once the defect has moved to a site nearby, which isn't counted here. In HSE06's charge +2 the atoms that have moved or rebonded reach nearly or right across the cell, so that form may need its own periodic images. "}, {"member": "4.2 Å into the amorphous Al₂O₃ from interface 2, ZnO(11-20) over amorphous Al₂O₃ (at O181, which was bonded to three Al)", "note": "In HSE06 these two charges are never the lowest together. In HSE06's charge +2 the atoms that have moved or rebonded reach nearly or right across the cell, so that form may need its own periodic images. ", "HSE06": 4.97, "HISS": 5.83, "TASK": 4.11, "r²SCAN": 3.89}, {"member": "3.5 Å into the amorphous Al₂O₃ from interface 2, ZnO(11-20) over amorphous Al₂O₃ (at O117, which was bonded to three Al)", "note": "In r²SCAN charge +2 lies 2.08 eV lower, by its relaxation alone, once the defect has moved to a site nearby, which isn't counted here. In HSE06's charge +2 and +1 the atoms that have moved or rebonded reach nearly or right across the cell, so that form may need its own periodic images. ", "HSE06": 2.88, "HISS": 3.58, "TASK": 1.98, "r²SCAN": 2.02}, {"member": "2.3 Å into the amorphous Al₂O₃ from interface 2, ZnO(11-20) over amorphous Al₂O₃ (at O125, which was bonded to three Al)", "note": "In r²SCAN charge +2 lies 2.55 eV lower, by its relaxation alone, once the defect has moved to a site nearby, which isn't counted here. A cell of twice the area moves HSE06's energy of charge +2 by -0.50 eV and 0 by -0.23 eV, so the values aren't converged to better than that. In a cell of twice the area, charge +2, +1 and 0 relaxed to other bonds, which is part of its change there."}, {"member": "0.8 Å into the amorphous Al₂O₃ from interface 2, ZnO(11-20) over amorphous Al₂O₃ (at O225, which was bonded to two Al and one Zn)", "note": "In HSE06 these two charges are never the lowest together. In HSE06's charge +2 the stack has rebonded well beyond the defect, and an atom over 5 Å away has moved by over 1 Å. Its energy and levels include that rearrangement. In HSE06's charge +2, +1 and 0 the atoms that have moved or rebonded reach nearly or right across the cell, so that form may need its own periodic images. ", "HSE06": 3.7, "HISS": 4.58, "TASK": 2.48, "r²SCAN": 2.63}, {"member": "0.6 Å into the ZnO from interface 2, ZnO(11-20) over amorphous Al₂O₃ (at O228, which was bonded to three Zn and one Al)", "note": "In HSE06 these two charges are never the lowest together.", "HSE06": 2.73, "HISS": 3.35, "TASK": 2.02, "r²SCAN": 1.71}, {"member": "2.4 Å into the ZnO from interface 2, ZnO(11-20) over amorphous Al₂O₃ (at O107, which was bonded to four Zn)", "note": "In HSE06 these two charges are never the lowest together. In HSE06's charge +2, +1 and 0 the atoms that have moved or rebonded reach nearly or right across the cell, so that form may need its own periodic images. ", "HSE06": 2.16, "HISS": 2.79, "TASK": 1.14}, {"member": "3.9 Å into the ZnO from interface 2, ZnO(11-20) over amorphous Al₂O₃ (at O90, which was bonded to four Zn)", "note": "In HSE06 these two charges are never the lowest together.", "HSE06": 1.93, "HISS": 2.55, "TASK": 0.87, "r²SCAN": 0.95}, {"member": "5.6 Å into the ZnO from interface 2, ZnO(11-20) over amorphous Al₂O₃ (at O77, which was bonded to four Zn)", "note": "In HSE06 these two charges are never the lowest together.", "HSE06": 1.92, "HISS": 2.5, "TASK": 0.95, "r²SCAN": 0.97}]}, {"quantity": "the level +2/0, in eV over the valence edge of ZnO", "methods_and_checks": ["Plane-wave PAW DFT, with waves that fade out about a cutoff of 510 eV and end at 561, the one k-point (¼, ¼, ¼) and 0.01 eV of Gaussian smearing. The meta-GGA r²SCAN and the screened hybrid HSE06 each relaxed all the atoms, at a fixed lattice. Each cell is a periodic stack of 200 to 350 atoms or so, and a charge's images are corrected for in a model of layered dielectrics. Each charge has the lowest form that a search found near that site with the charge kept at the defect. Where a level lies outside the stack's gap, one of its charges is only metastable, and may lie several eV over a form that gives its carrier to the bands. A layer's band edges are calculated apart, in the same functional on a k-mesh, and lined up by the potential at its inner atoms. They are the bulk material's, and lack a thin layer's confinement, though a monolayer's are those of the lone sheet. A crystal's have r²SCAN's shift from spin–orbit coupling, which nothing else has, and a glass's lie in the tails of its bands. Against 10 measured levels of dangling bonds at Si and SiC under SiO₂, HSE06 was 0.58 eV off on average (28% of the gap). That failed our check, as it did no better between like cases than predicting no change. On Si its +1/0 levels were on average 0.31 eV too low (28%), and its 0/−1 levels 0.13 eV too high (12%). On SiC those of a C adatom over a second-layer C, which may not be the measured centre, were 2.01 eV too high (62%). Against 46 measured levels of main-group defects in bulk crystals, placed in the middle of such stacks' channels, HSE06 gave a value for 43, and was 0.13 eV off on average (7% of the gap). That missed our marks, but beat predicting no change between like cases. Against 24 measured levels of transition metals placed likewise, HSE06 was 0.18 eV off on average (13% of the gap). That passed our check. Against 9 measured levels in insulators, which are less surely assigned, HSE06 gave a value for 7, and was 0.54 eV off on average (8% of the insulator's calculated gap), mostly too low. That missed our marks, but beat predicting no change between like cases. Against 36 measured valence offsets at insulators, HSE06 was 0.73 eV off on average (36% of their size), mostly too low. That missed our marks, but beat predicting no change between like cases. HSE06's isotropic hyperfine couplings were a median of 22% from 9 measured ones. That missed our marks, but beat predicting no change between like cases. On amorphous Al₂O₃ on ZnO(11-20): The disorder of so small a cell leaves a built-in field of about 0.7 V/nm in the film, in HSE06, which shifts its levels with depth. No vacancy was annealed. An ionic glass can close up around an ionised one, so charge +2 may reach lower forms, which would raise its levels. In two bulk cells of amorphous IGZO, anneals gained 0.5 to 0.9 eV, though much of that may have been the glass's own ageing."], "members": [{"member": "5.3 Å into the amorphous Al₂O₃ from interface 2, ZnO(11-20) over amorphous Al₂O₃ (at O230, which was bonded to three Al)", "note": "In r²SCAN charge +2 lies 0.41 eV lower, by its relaxation alone, once the defect has moved to a site nearby, which isn't counted here. In HSE06's charge +2 the atoms that have moved or rebonded reach nearly or right across the cell, so that form may need its own periodic images. ", "HSE06": 3.31, "HISS": 3.94, "TASK": 2.89, "r²SCAN": 2.4}, {"member": "4.2 Å into the amorphous Al₂O₃ from interface 2, ZnO(11-20) over amorphous Al₂O₃ (at O181, which was bonded to three Al)", "note": "In HSE06's charge +2 the atoms that have moved or rebonded reach nearly or right across the cell, so that form may need its own periodic images. ", "HSE06": 3.78, "HISS": 4.55, "TASK": 3.06, "r²SCAN": 2.81}, {"member": "1.3 Å into the amorphous Al₂O₃ from interface 2, ZnO(11-20) over amorphous Al₂O₃ (at O126, which was bonded to two Al and one Zn)", "HSE06": 3.53, "HISS": 4.18, "TASK": 2.97}, {"member": "0.8 Å into the amorphous Al₂O₃ from interface 2, ZnO(11-20) over amorphous Al₂O₃ (at O225, which was bonded to two Al and one Zn)", "note": "In HSE06's charge +2 the stack has rebonded well beyond the defect, and an atom over 5 Å away has moved by over 1 Å. Its energy and levels include that rearrangement. In HSE06's charge +2, +1 and 0 the atoms that have moved or rebonded reach nearly or right across the cell, so that form may need its own periodic images. ", "HSE06": 2.99, "HISS": 3.76, "TASK": 1.92, "r²SCAN": 2.0}, {"member": "0.6 Å into the ZnO from interface 2, ZnO(11-20) over amorphous Al₂O₃ (at O228, which was bonded to three Zn and one Al)", "HSE06": 2.51, "HISS": 3.16, "TASK": 1.67, "r²SCAN": 1.51}, {"member": "2.4 Å into the ZnO from interface 2, ZnO(11-20) over amorphous Al₂O₃ (at O107, which was bonded to four Zn)", "note": "In HSE06's charge +2, +1 and 0 the atoms that have moved or rebonded reach nearly or right across the cell, so that form may need its own periodic images. ", "HSE06": 1.97, "HISS": 2.61, "TASK": 0.9, "r²SCAN": 0.99}, {"member": "3.9 Å into the ZnO from interface 2, ZnO(11-20) over amorphous Al₂O₃ (at O90, which was bonded to four Zn)", "HSE06": 1.68, "HISS": 2.31, "TASK": 0.55, "r²SCAN": 0.69}, {"member": "5.6 Å into the ZnO from interface 2, ZnO(11-20) over amorphous Al₂O₃ (at O77, which was bonded to four Zn)", "HSE06": 1.65, "HISS": 2.25, "TASK": 0.56, "r²SCAN": 0.67}]}, {"quantity": "the level +1/0, in eV over the valence edge of ZnO", "methods_and_checks": ["Plane-wave PAW DFT, with waves that fade out about a cutoff of 510 eV and end at 561, the one k-point (¼, ¼, ¼) and 0.01 eV of Gaussian smearing. The meta-GGA r²SCAN and the screened hybrid HSE06 each relaxed all the atoms, at a fixed lattice. Each cell is a periodic stack of 200 to 350 atoms or so, and a charge's images are corrected for in a model of layered dielectrics. Each charge has the lowest form that a search found near that site with the charge kept at the defect. Where a level lies outside the stack's gap, one of its charges is only metastable, and may lie several eV over a form that gives its carrier to the bands. A layer's band edges are calculated apart, in the same functional on a k-mesh, and lined up by the potential at its inner atoms. They are the bulk material's, and lack a thin layer's confinement, though a monolayer's are those of the lone sheet. A crystal's have r²SCAN's shift from spin–orbit coupling, which nothing else has, and a glass's lie in the tails of its bands. Against 10 measured levels of dangling bonds at Si and SiC under SiO₂, HSE06 was 0.58 eV off on average (28% of the gap). That failed our check, as it did no better between like cases than predicting no change. On Si its +1/0 levels were on average 0.31 eV too low (28%), and its 0/−1 levels 0.13 eV too high (12%). On SiC those of a C adatom over a second-layer C, which may not be the measured centre, were 2.01 eV too high (62%). Against 46 measured levels of main-group defects in bulk crystals, placed in the middle of such stacks' channels, HSE06 gave a value for 43, and was 0.13 eV off on average (7% of the gap). That missed our marks, but beat predicting no change between like cases. Against 24 measured levels of transition metals placed likewise, HSE06 was 0.18 eV off on average (13% of the gap). That passed our check. Against 9 measured levels in insulators, which are less surely assigned, HSE06 gave a value for 7, and was 0.54 eV off on average (8% of the insulator's calculated gap), mostly too low. That missed our marks, but beat predicting no change between like cases. Against 36 measured valence offsets at insulators, HSE06 was 0.73 eV off on average (36% of their size), mostly too low. That missed our marks, but beat predicting no change between like cases. HSE06's isotropic hyperfine couplings were a median of 22% from 9 measured ones. That missed our marks, but beat predicting no change between like cases. On amorphous Al₂O₃ on ZnO(11-20): The disorder of so small a cell leaves a built-in field of about 0.7 V/nm in the film, in HSE06, which shifts its levels with depth. No vacancy was annealed. An ionic glass can close up around an ionised one, so charge +2 may reach lower forms, which would raise its levels. In two bulk cells of amorphous IGZO, anneals gained 0.5 to 0.9 eV, though much of that may have been the glass's own ageing."], "members": [{"member": "5.3 Å into the amorphous Al₂O₃ from interface 2, ZnO(11-20) over amorphous Al₂O₃ (at O230, which was bonded to three Al)", "note": "In HSE06 these two charges are never the lowest together. In r²SCAN charge +2 lies 0.41 eV lower, by its relaxation alone, once the defect has moved to a site nearby, which isn't counted here. In HSE06's charge +2 the atoms that have moved or rebonded reach nearly or right across the cell, so that form may need its own periodic images. ", "HSE06": 2.42, "TASK": 1.86, "r²SCAN": 1.61}, {"member": "4.2 Å into the amorphous Al₂O₃ from interface 2, ZnO(11-20) over amorphous Al₂O₃ (at O181, which was bonded to three Al)", "note": "In HSE06 these two charges are never the lowest together. In HSE06's charge +2 the atoms that have moved or rebonded reach nearly or right across the cell, so that form may need its own periodic images. ", "HISS": 3.26, "TASK": 2.0, "r²SCAN": 1.74}, {"member": "3.5 Å into the amorphous Al₂O₃ from interface 2, ZnO(11-20) over amorphous Al₂O₃ (at O117, which was bonded to three Al)", "note": "In r²SCAN charge +2 lies 2.08 eV lower, by its relaxation alone, once the defect has moved to a site nearby, which isn't counted here. In HSE06's charge +2 and +1 the atoms that have moved or rebonded reach nearly or right across the cell, so that form may need its own periodic images. ", "HSE06": 3.22, "HISS": 3.98, "TASK": 2.46}, {"member": "2.3 Å into the amorphous Al₂O₃ from interface 2, ZnO(11-20) over amorphous Al₂O₃ (at O125, which was bonded to three Al)", "note": "In r²SCAN charge +2 lies 2.55 eV lower, by its relaxation alone, once the defect has moved to a site nearby, which isn't counted here. A cell of twice the area moves HSE06's energy of charge +2 by -0.50 eV and 0 by -0.23 eV, so the values aren't converged to better than that. In a cell of twice the area, charge +2, +1 and 0 relaxed to other bonds, which is part of its change there."}, {"member": "0.8 Å into the amorphous Al₂O₃ from interface 2, ZnO(11-20) over amorphous Al₂O₃ (at O225, which was bonded to two Al and one Zn)", "note": "In HSE06 these two charges are never the lowest together. In HSE06's charge +2 the stack has rebonded well beyond the defect, and an atom over 5 Å away has moved by over 1 Å. Its energy and levels include that rearrangement. In HSE06's charge +2, +1 and 0 the atoms that have moved or rebonded reach nearly or right across the cell, so that form may need its own periodic images. ", "HSE06": 2.28, "HISS": 2.94, "TASK": 1.37, "r²SCAN": 1.37}, {"member": "0.6 Å into the ZnO from interface 2, ZnO(11-20) over amorphous Al₂O₃ (at O228, which was bonded to three Zn and one Al)", "note": "In HSE06 these two charges are never the lowest together.", "HSE06": 2.29, "HISS": 2.96, "TASK": 1.32, "r²SCAN": 1.31}, {"member": "2.4 Å into the ZnO from interface 2, ZnO(11-20) over amorphous Al₂O₃ (at O107, which was bonded to four Zn)", "note": "In HSE06 these two charges are never the lowest together. In HSE06's charge +2, +1 and 0 the atoms that have moved or rebonded reach nearly or right across the cell, so that form may need its own periodic images. ", "HSE06": 1.78, "HISS": 2.43, "TASK": 0.65, "r²SCAN": 0.8}, {"member": "3.9 Å into the ZnO from interface 2, ZnO(11-20) over amorphous Al₂O₃ (at O90, which was bonded to four Zn)", "note": "In HSE06 these two charges are never the lowest together.", "HSE06": 1.43, "HISS": 2.06, "TASK": 0.22, "r²SCAN": 0.43}, {"member": "5.6 Å into the ZnO from interface 2, ZnO(11-20) over amorphous Al₂O₃ (at O77, which was bonded to four Zn)", "note": "In HSE06 these two charges are never the lowest together.", "HSE06": 1.38, "HISS": 1.99, "TASK": 0.18, "r²SCAN": 0.38}]}, {"quantity": "the formation energy of charge +2, in eV, with atoms exchanged with their elements and the Fermi level at the valence edge of ZnO", "methods_and_checks": ["Plane-wave PAW DFT, with waves that fade out about a cutoff of 510 eV and end at 561, the one k-point (¼, ¼, ¼) and 0.01 eV of Gaussian smearing. The meta-GGA r²SCAN and the screened hybrid HSE06 each relaxed all the atoms, at a fixed lattice. Each cell is a periodic stack of 200 to 350 atoms or so, and a charge's images are corrected for in a model of layered dielectrics. Each charge has the lowest form that a search found near that site with the charge kept at the defect. Where a level lies outside the stack's gap, one of its charges is only metastable, and may lie several eV over a form that gives its carrier to the bands. A layer's band edges are calculated apart, in the same functional on a k-mesh, and lined up by the potential at its inner atoms. They are the bulk material's, and lack a thin layer's confinement, though a monolayer's are those of the lone sheet. A crystal's have r²SCAN's shift from spin–orbit coupling, which nothing else has, and a glass's lie in the tails of its bands. Against 10 measured levels of dangling bonds at Si and SiC under SiO₂, HSE06 was 0.58 eV off on average (28% of the gap). That failed our check, as it did no better between like cases than predicting no change. On Si its +1/0 levels were on average 0.31 eV too low (28%), and its 0/−1 levels 0.13 eV too high (12%). On SiC those of a C adatom over a second-layer C, which may not be the measured centre, were 2.01 eV too high (62%). Against 46 measured levels of main-group defects in bulk crystals, placed in the middle of such stacks' channels, HSE06 gave a value for 43, and was 0.13 eV off on average (7% of the gap). That missed our marks, but beat predicting no change between like cases. Against 24 measured levels of transition metals placed likewise, HSE06 was 0.18 eV off on average (13% of the gap). That passed our check. Against 9 measured levels in insulators, which are less surely assigned, HSE06 gave a value for 7, and was 0.54 eV off on average (8% of the insulator's calculated gap), mostly too low. That missed our marks, but beat predicting no change between like cases. Against 36 measured valence offsets at insulators, HSE06 was 0.73 eV off on average (36% of their size), mostly too low. That missed our marks, but beat predicting no change between like cases. HSE06's isotropic hyperfine couplings were a median of 22% from 9 measured ones. That missed our marks, but beat predicting no change between like cases. On amorphous Al₂O₃ on ZnO(11-20): The disorder of so small a cell leaves a built-in field of about 0.7 V/nm in the film, in HSE06, which shifts its levels with depth. No vacancy was annealed. An ionic glass can close up around an ionised one, so charge +2 may reach lower forms, which would raise its levels. In two bulk cells of amorphous IGZO, anneals gained 0.5 to 0.9 eV, though much of that may have been the glass's own ageing."], "members": [{"member": "5.3 Å into the amorphous Al₂O₃ from interface 2, ZnO(11-20) over amorphous Al₂O₃ (at O230, which was bonded to three Al)", "note": "In r²SCAN charge +2 lies 0.41 eV lower, by its relaxation alone, once the defect has moved to a site nearby, which isn't counted here. In HSE06's charge +2 the atoms that have moved or rebonded reach nearly or right across the cell, so that form may need its own periodic images. ", "HSE06": -0.6}, {"member": "4.2 Å into the amorphous Al₂O₃ from interface 2, ZnO(11-20) over amorphous Al₂O₃ (at O181, which was bonded to three Al)", "note": "In HSE06's charge +2 the atoms that have moved or rebonded reach nearly or right across the cell, so that form may need its own periodic images. ", "HSE06": -0.9, "HISS": -1.92, "r²SCAN": 1.33}, {"member": "3.5 Å into the amorphous Al₂O₃ from interface 2, ZnO(11-20) over amorphous Al₂O₃ (at O117, which was bonded to three Al)", "note": "In r²SCAN charge +2 lies 2.08 eV lower, by its relaxation alone, once the defect has moved to a site nearby, which isn't counted here. In HSE06's charge +2 and +1 the atoms that have moved or rebonded reach nearly or right across the cell, so that form may need its own periodic images. ", "r²SCAN": 2.5}, {"member": "2.3 Å into the amorphous Al₂O₃ from interface 2, ZnO(11-20) over amorphous Al₂O₃ (at O125, which was bonded to three Al)", "note": "In r²SCAN charge +2 lies 2.55 eV lower, by its relaxation alone, once the defect has moved to a site nearby, which isn't counted here. A cell of twice the area moves HSE06's energy of charge +2 by -0.50 eV and 0 by -0.23 eV, so the values aren't converged to better than that. In a cell of twice the area, charge +2, +1 and 0 relaxed to other bonds, which is part of its change there.", "r²SCAN": 3.31}, {"member": "1.3 Å into the amorphous Al₂O₃ from interface 2, ZnO(11-20) over amorphous Al₂O₃ (at O126, which was bonded to two Al and one Zn)", "HSE06": -1.73, "r²SCAN": 0.4}, {"member": "0.8 Å into the amorphous Al₂O₃ from interface 2, ZnO(11-20) over amorphous Al₂O₃ (at O225, which was bonded to two Al and one Zn)", "note": "In HSE06's charge +2 the stack has rebonded well beyond the defect, and an atom over 5 Å away has moved by over 1 Å. Its energy and levels include that rearrangement. In HSE06's charge +2, +1 and 0 the atoms that have moved or rebonded reach nearly or right across the cell, so that form may need its own periodic images. ", "HSE06": -0.2, "HISS": -1.23, "r²SCAN": 2.01}, {"member": "0.6 Å into the ZnO from interface 2, ZnO(11-20) over amorphous Al₂O₃ (at O228, which was bonded to three Zn and one Al)", "HISS": -1.65}, {"member": "2.4 Å into the ZnO from interface 2, ZnO(11-20) over amorphous Al₂O₃ (at O107, which was bonded to four Zn)", "note": "In HSE06's charge +2, +1 and 0 the atoms that have moved or rebonded reach nearly or right across the cell, so that form may need its own periodic images. ", "HSE06": -0.05, "HISS": -0.8, "r²SCAN": 2.06}, {"member": "3.9 Å into the ZnO from interface 2, ZnO(11-20) over amorphous Al₂O₃ (at O90, which was bonded to four Zn)", "HSE06": 0.6, "HISS": -0.16, "r²SCAN": 2.72}, {"member": "5.6 Å into the ZnO from interface 2, ZnO(11-20) over amorphous Al₂O₃ (at O77, which was bonded to four Zn)", "HSE06": 0.64, "HISS": -0.06, "r²SCAN": 2.73}]}, {"quantity": "the formation energy of charge +1, in eV, with atoms exchanged with their elements and the Fermi level at the valence edge of ZnO", "methods_and_checks": ["Plane-wave PAW DFT, with waves that fade out about a cutoff of 510 eV and end at 561, the one k-point (¼, ¼, ¼) and 0.01 eV of Gaussian smearing. The meta-GGA r²SCAN and the screened hybrid HSE06 each relaxed all the atoms, at a fixed lattice. Each cell is a periodic stack of 200 to 350 atoms or so, and a charge's images are corrected for in a model of layered dielectrics. Each charge has the lowest form that a search found near that site with the charge kept at the defect. Where a level lies outside the stack's gap, one of its charges is only metastable, and may lie several eV over a form that gives its carrier to the bands. A layer's band edges are calculated apart, in the same functional on a k-mesh, and lined up by the potential at its inner atoms. They are the bulk material's, and lack a thin layer's confinement, though a monolayer's are those of the lone sheet. A crystal's have r²SCAN's shift from spin–orbit coupling, which nothing else has, and a glass's lie in the tails of its bands. Against 10 measured levels of dangling bonds at Si and SiC under SiO₂, HSE06 was 0.58 eV off on average (28% of the gap). That failed our check, as it did no better between like cases than predicting no change. On Si its +1/0 levels were on average 0.31 eV too low (28%), and its 0/−1 levels 0.13 eV too high (12%). On SiC those of a C adatom over a second-layer C, which may not be the measured centre, were 2.01 eV too high (62%). Against 46 measured levels of main-group defects in bulk crystals, placed in the middle of such stacks' channels, HSE06 gave a value for 43, and was 0.13 eV off on average (7% of the gap). That missed our marks, but beat predicting no change between like cases. Against 24 measured levels of transition metals placed likewise, HSE06 was 0.18 eV off on average (13% of the gap). That passed our check. Against 9 measured levels in insulators, which are less surely assigned, HSE06 gave a value for 7, and was 0.54 eV off on average (8% of the insulator's calculated gap), mostly too low. That missed our marks, but beat predicting no change between like cases. Against 36 measured valence offsets at insulators, HSE06 was 0.73 eV off on average (36% of their size), mostly too low. That missed our marks, but beat predicting no change between like cases. HSE06's isotropic hyperfine couplings were a median of 22% from 9 measured ones. That missed our marks, but beat predicting no change between like cases. On amorphous Al₂O₃ on ZnO(11-20): The disorder of so small a cell leaves a built-in field of about 0.7 V/nm in the film, in HSE06, which shifts its levels with depth. No vacancy was annealed. An ionic glass can close up around an ionised one, so charge +2 may reach lower forms, which would raise its levels. In two bulk cells of amorphous IGZO, anneals gained 0.5 to 0.9 eV, though much of that may have been the glass's own ageing."], "members": [{"member": "5.3 Å into the amorphous Al₂O₃ from interface 2, ZnO(11-20) over amorphous Al₂O₃ (at O230, which was bonded to three Al)", "note": "In r²SCAN charge +2 lies 0.41 eV lower, by its relaxation alone, once the defect has moved to a site nearby, which isn't counted here. In HSE06's charge +2 the atoms that have moved or rebonded reach nearly or right across the cell, so that form may need its own periodic images. ", "HSE06": 3.59, "HISS": 3.68, "r²SCAN": 4.76}, {"member": "4.2 Å into the amorphous Al₂O₃ from interface 2, ZnO(11-20) over amorphous Al₂O₃ (at O181, which was bonded to three Al)", "note": "In HSE06's charge +2 the atoms that have moved or rebonded reach nearly or right across the cell, so that form may need its own periodic images. ", "HSE06": 4.07, "r²SCAN": 5.21}, {"member": "3.5 Å into the amorphous Al₂O₃ from interface 2, ZnO(11-20) over amorphous Al₂O₃ (at O117, which was bonded to three Al)", "note": "In r²SCAN charge +2 lies 2.08 eV lower, by its relaxation alone, once the defect has moved to a site nearby, which isn't counted here. In HSE06's charge +2 and +1 the atoms that have moved or rebonded reach nearly or right across the cell, so that form may need its own periodic images. ", "HSE06": 3.2, "HISS": 3.01, "r²SCAN": 4.52}, {"member": "2.3 Å into the amorphous Al₂O₃ from interface 2, ZnO(11-20) over amorphous Al₂O₃ (at O125, which was bonded to three Al)", "note": "In r²SCAN charge +2 lies 2.55 eV lower, by its relaxation alone, once the defect has moved to a site nearby, which isn't counted here. A cell of twice the area moves HSE06's energy of charge +2 by -0.50 eV and 0 by -0.23 eV, so the values aren't converged to better than that. In a cell of twice the area, charge +2, +1 and 0 relaxed to other bonds, which is part of its change there."}, {"member": "0.8 Å into the amorphous Al₂O₃ from interface 2, ZnO(11-20) over amorphous Al₂O₃ (at O225, which was bonded to two Al and one Zn)", "note": "In HSE06's charge +2 the stack has rebonded well beyond the defect, and an atom over 5 Å away has moved by over 1 Å. Its energy and levels include that rearrangement. In HSE06's charge +2, +1 and 0 the atoms that have moved or rebonded reach nearly or right across the cell, so that form may need its own periodic images. ", "HSE06": 3.5, "HISS": 3.35, "r²SCAN": 4.64}, {"member": "0.6 Å into the ZnO from interface 2, ZnO(11-20) over amorphous Al₂O₃ (at O228, which was bonded to three Zn and one Al)", "HSE06": 1.98, "HISS": 1.7, "r²SCAN": 3.06}, {"member": "2.4 Å into the ZnO from interface 2, ZnO(11-20) over amorphous Al₂O₃ (at O107, which was bonded to four Zn)", "note": "In HSE06's charge +2, +1 and 0 the atoms that have moved or rebonded reach nearly or right across the cell, so that form may need its own periodic images. ", "HSE06": 2.11, "HISS": 1.99, "r²SCAN": 3.25}, {"member": "3.9 Å into the ZnO from interface 2, ZnO(11-20) over amorphous Al₂O₃ (at O90, which was bonded to four Zn)", "HSE06": 2.54, "HISS": 2.39, "r²SCAN": 3.67}, {"member": "5.6 Å into the ZnO from interface 2, ZnO(11-20) over amorphous Al₂O₃ (at O77, which was bonded to four Zn)", "HSE06": 2.56, "HISS": 2.44, "r²SCAN": 3.69}]}, {"quantity": "the formation energy of charge 0, in eV, with atoms exchanged with their elements", "methods_and_checks": ["Plane-wave PAW DFT, with waves that fade out about a cutoff of 510 eV and end at 561, the one k-point (¼, ¼, ¼) and 0.01 eV of Gaussian smearing. The meta-GGA r²SCAN and the screened hybrid HSE06 each relaxed all the atoms, at a fixed lattice. Each cell is a periodic stack of 200 to 350 atoms or so, and a charge's images are corrected for in a model of layered dielectrics. Each charge has the lowest form that a search found near that site with the charge kept at the defect. Where a level lies outside the stack's gap, one of its charges is only metastable, and may lie several eV over a form that gives its carrier to the bands. A layer's band edges are calculated apart, in the same functional on a k-mesh, and lined up by the potential at its inner atoms. They are the bulk material's, and lack a thin layer's confinement, though a monolayer's are those of the lone sheet. A crystal's have r²SCAN's shift from spin–orbit coupling, which nothing else has, and a glass's lie in the tails of its bands. Against 10 measured levels of dangling bonds at Si and SiC under SiO₂, HSE06 was 0.58 eV off on average (28% of the gap). That failed our check, as it did no better between like cases than predicting no change. On Si its +1/0 levels were on average 0.31 eV too low (28%), and its 0/−1 levels 0.13 eV too high (12%). On SiC those of a C adatom over a second-layer C, which may not be the measured centre, were 2.01 eV too high (62%). Against 46 measured levels of main-group defects in bulk crystals, placed in the middle of such stacks' channels, HSE06 gave a value for 43, and was 0.13 eV off on average (7% of the gap). That missed our marks, but beat predicting no change between like cases. Against 24 measured levels of transition metals placed likewise, HSE06 was 0.18 eV off on average (13% of the gap). That passed our check. Against 9 measured levels in insulators, which are less surely assigned, HSE06 gave a value for 7, and was 0.54 eV off on average (8% of the insulator's calculated gap), mostly too low. That missed our marks, but beat predicting no change between like cases. Against 36 measured valence offsets at insulators, HSE06 was 0.73 eV off on average (36% of their size), mostly too low. That missed our marks, but beat predicting no change between like cases. HSE06's isotropic hyperfine couplings were a median of 22% from 9 measured ones. That missed our marks, but beat predicting no change between like cases. On amorphous Al₂O₃ on ZnO(11-20): The disorder of so small a cell leaves a built-in field of about 0.7 V/nm in the film, in HSE06, which shifts its levels with depth. No vacancy was annealed. An ionic glass can close up around an ionised one, so charge +2 may reach lower forms, which would raise its levels. In two bulk cells of amorphous IGZO, anneals gained 0.5 to 0.9 eV, though much of that may have been the glass's own ageing."], "members": [{"member": "5.3 Å into the amorphous Al₂O₃ from interface 2, ZnO(11-20) over amorphous Al₂O₃ (at O230, which was bonded to three Al)", "note": "In r²SCAN charge +2 lies 0.41 eV lower, by its relaxation alone, once the defect has moved to a site nearby, which isn't counted here. In HSE06's charge +2 the atoms that have moved or rebonded reach nearly or right across the cell, so that form may need its own periodic images. ", "HSE06": 6.01, "HISS": 6.71, "r²SCAN": 6.37}, {"member": "4.2 Å into the amorphous Al₂O₃ from interface 2, ZnO(11-20) over amorphous Al₂O₃ (at O181, which was bonded to three Al)", "note": "In HSE06's charge +2 the atoms that have moved or rebonded reach nearly or right across the cell, so that form may need its own periodic images. ", "HSE06": 6.65, "HISS": 7.18, "r²SCAN": 6.95}, {"member": "3.5 Å into the amorphous Al₂O₃ from interface 2, ZnO(11-20) over amorphous Al₂O₃ (at O117, which was bonded to three Al)", "note": "In r²SCAN charge +2 lies 2.08 eV lower, by its relaxation alone, once the defect has moved to a site nearby, which isn't counted here. In HSE06's charge +2 and +1 the atoms that have moved or rebonded reach nearly or right across the cell, so that form may need its own periodic images. ", "HSE06": 6.42, "HISS": 6.99, "r²SCAN": 6.69}, {"member": "2.3 Å into the amorphous Al₂O₃ from interface 2, ZnO(11-20) over amorphous Al₂O₃ (at O125, which was bonded to three Al)", "note": "In r²SCAN charge +2 lies 2.55 eV lower, by its relaxation alone, once the defect has moved to a site nearby, which isn't counted here. A cell of twice the area moves HSE06's energy of charge +2 by -0.50 eV and 0 by -0.23 eV, so the values aren't converged to better than that. In a cell of twice the area, charge +2, +1 and 0 relaxed to other bonds, which is part of its change there."}, {"member": "1.3 Å into the amorphous Al₂O₃ from interface 2, ZnO(11-20) over amorphous Al₂O₃ (at O126, which was bonded to two Al and one Zn)", "HSE06": 5.32, "HISS": 5.87, "r²SCAN": 5.57}, {"member": "0.8 Å into the amorphous Al₂O₃ from interface 2, ZnO(11-20) over amorphous Al₂O₃ (at O225, which was bonded to two Al and one Zn)", "note": "In HSE06's charge +2 the stack has rebonded well beyond the defect, and an atom over 5 Å away has moved by over 1 Å. Its energy and levels include that rearrangement. In HSE06's charge +2, +1 and 0 the atoms that have moved or rebonded reach nearly or right across the cell, so that form may need its own periodic images. ", "HSE06": 5.78, "HISS": 6.3, "r²SCAN": 6.01}, {"member": "0.6 Å into the ZnO from interface 2, ZnO(11-20) over amorphous Al₂O₃ (at O228, which was bonded to three Zn and one Al)", "HSE06": 4.27, "HISS": 4.66, "r²SCAN": 4.37}, {"member": "2.4 Å into the ZnO from interface 2, ZnO(11-20) over amorphous Al₂O₃ (at O107, which was bonded to four Zn)", "note": "In HSE06's charge +2, +1 and 0 the atoms that have moved or rebonded reach nearly or right across the cell, so that form may need its own periodic images. ", "HSE06": 3.89, "HISS": 4.42, "r²SCAN": 4.05}, {"member": "3.9 Å into the ZnO from interface 2, ZnO(11-20) over amorphous Al₂O₃ (at O90, which was bonded to four Zn)", "HSE06": 3.96, "HISS": 4.45, "r²SCAN": 4.1}, {"member": "5.6 Å into the ZnO from interface 2, ZnO(11-20) over amorphous Al₂O₃ (at O77, which was bonded to four Zn)", "HSE06": 3.94, "HISS": 4.44, "r²SCAN": 4.08}]}]}